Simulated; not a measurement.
{"formula": "PrAlO3", "space_group": "R-3c", "property": "relaxed structure and ground state", "method": {"name": "PBE+D3", "program": "our DFT code", "in_general": "The crystal is relaxed with density functional theory in our DFT code, a plane-wave PAW code, using PBE+D3, with spin. That is PBE, a GGA functional, with the D3(BJ) correction for dispersion forces. DFT starts from a learned potential's guess (PET-MAD or PET-OMat) where that lies near the starting structure, and from the starting structure too where the guess goes far. A few collinear magnetic orders are tried wherever a moment survives, and the relaxation keeps the starting symmetry unless such an order lowers it. All this is at 0 K, for perfectly ordered crystals, without zero-point energy, spin–orbit coupling or a Hubbard U.", "caveats": ["Holding 4f in the core can leave false steps in formation energy against La and Lu, which keep it in the valence. We haven't measured them in PBE+D3. A frozen 4f shell overstates the lanthanides' contraction. In our r²SCAN tests against measured cells, insulators' volumes were typically 2% too large with Pr or Nd and 1 to 2% too small with Dy to Tm, against 0.5% too large with Y, La or Lu.", "Our PAW files hold the 4f electrons of Pr in the core, as those of a trivalent ion, so its 4f moments and levels are left out unless a method treats that shell by name."]}, "notes": ["Pr is calculated as trivalent, with its 4f electrons held in the core, so their moment and levels are left out. Its PAW file is pslibrary's, regenerated by Quantum ESPRESSO 7.5's atomic code with an added f projector that was set by agreement with VASP.", "Holding 4f in the core can leave false steps in formation energy against La and Lu, which keep it in the valence. We haven't measured them in PBE+D3. A frozen 4f shell overstates the lanthanides' contraction. In our r²SCAN tests against measured cells, insulators' volumes were typically 2% too large with Pr or Nd and 1 to 2% too small with Dy to Tm, against 0.5% too large with Y, La or Lu."], "values": {"volume_Å3_per_atom": 10.8, "density_g_per_cm3": 6.64, "formation_energy_eV_per_atom": -3.316, "band_gap_eV": 4.09, "least_direct_gap_eV": 4.12, "magnetic_order_without_4f_moments": "none"}, "structure": {"cell": {"a": 5.365, "c": 12.997}, "sites": [["Pr", "6a", 0, 0, 0.25], ["Al", "6b", 0, 0, 0], ["O", "18e", 0.455, 0, 0.25]], "relaxed_in": "PBE+D3", "starting_structure": "a calculated one from the Materials Project", "before_relaxation": {"space_group": "R-3c", "cell": {"a": 5.348, "c": 12.972}, "sites": [["Pr", "6a", 0, 0, 0.25], ["Al", "6b", 0, 0, 0], ["O", "18e", 0.4575, 0, 0.25]]}}, "notes_on_the_results": {"notes": ["Relaxed PrAlO₃: space group R-3c, 10 atoms in the primitive cell, 10.80 Å³ per atom, 6.64 g/cm³", "Neighbours: Pr has 12 O (3 at 2.44, 6 at 2.67 and 3 at 2.92 Å) [PrO₁₂ cuboctahedron]. Al has 6 O at 1.91 Å [AlO₆ octahedron]. O has 2 Al at 1.91 Å (165° apart) and 4 Pr (1 at 2.44, 2 at 2.67 and 1 at 2.92 Å). The shortest Pr–Al distance is 3.25 Å, Pr–Pr 3.78 Å and Al–Al 3.78 Å.", "Formation energy: −3.316 eV per atom, from double hcp Pr (space group P6_3/mmc), fcc Al (space group Fm-3m) and O₂ molecules.", "Magnetism: no moments survive from a start with parallel spins. Pr's 4f moment is left out, since its 4f electrons are held in the core.", "Band gap (PBE+D3): 4.09 eV, indirect, from the zone-boundary point k = (0, 0.5, 1) to Γ. The least direct gap is 4.12 eV, at Γ. Here k is in the reciprocal axes of the conventional cell."]}, "run_times": {"this_calculation": ["Our DFT code, PBE+D3 single point, 2 runs (10 atoms): 2 s (108 k-points, spin-polarised) and 2 s (7×7×7 k-mesh) on 4 vCPUs (AMD EPYC).", "Our DFT code, PBE+D3 relaxation (10 atoms, 108 k-points, 6 steps): 5 s on 4 vCPUs (AMD EPYC).", "Our DFT code, PBE+D3 single point with band energies, 2 runs (10 atoms, 108 k-points): 2 s (bands at 66 k-points) and 4 s (bands at 16 k-points) on 4 vCPUs (AMD EPYC).", "s-dftd3, D3 dispersion energies at several volumes (10 atoms): 1 s on 4 vCPUs (AMD EPYC).", "Together these used 64 vCPU-seconds."]}}